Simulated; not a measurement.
{"material": "amorphous Ge₃₆P₁₁Se₅₃", "nominal_atomic_percent": {"Ge": 36.0, "P": 11.0, "Se": 53.0}, "how_its_cells_were_made": "A learned potential (a NEP) cooled 6 melts of about 100 atoms (starting temperature 1200 K) at 0.7 K/ps, under 0.3 GPa, and another, PET-MAD, annealed them. VASP, in r²SCAN+rVV10 without spin, then relaxed each glass's atoms and volume at 0 K. The melts were cooled under a load, which was chosen to bring six trial glasses near their measured densities. So fast a quench leaves more disorder than a real glass has, and the composition may really crystallise or unmix.", "cell": "Number 3 of 6. One cell's values scatter about the glass's.", "atoms_in_the_cell": {"Ge": 35, "P": 10, "Se": 51}, "structure": {"method": "A learned potential's quench, last relaxed in r²SCAN+rVV10 by our DFT code.", "cubic_cell_side_angstrom": 13.796, "positions_angstrom": {"Ge": [[5.88, 11.05, 0.78], [2.63, 6.93, 0.66], [6.65, 7.96, 1.5], [2.53, 9.98, 12.65], [1.18, 9.22, 7.36], [4.66, 7.58, 6.6], [12.77, 2.48, 5.41], [10.0, 8.67, 0.66], [5.79, 9.4, 10.9], [3.58, 0.12, 0.1], [0.6, 11.6, 8.34], [9.97, 11.67, 10.43], [0.66, 3.07, 12.92], [2.13, 12.11, 3.3], [9.22, 8.94, 7.93], [11.08, 3.29, 9.31], [10.27, 0.46, 3.76], [13.44, 6.56, 0.92], [12.48, 7.28, 9.52], [7.84, 0.5, 1.79], [4.49, 10.95, 5.83], [5.95, 2.9, 3.84], [5.5, 3.61, 9.82], [0.52, 1.19, 2.44], [7.65, 11.84, 7.56], [8.36, 5.73, 3.79], [1.93, 2.33, 10.84], [5.43, 6.53, 12.18], [0.63, 13.26, 11.73], [7.81, 0.4, 9.96], [3.6, 4.0, 6.1], [5.28, 1.31, 7.47], [7.42, 7.64, 5.11], [11.26, 5.42, 11.91], [11.1, 5.62, 6.5]], "P": [[2.33, 13.29, 8.66], [0.47, 11.82, 1.43], [1.85, 0.51, 4.25], [1.89, 1.45, 7.57], [0.53, 0.64, 6.01], [1.77, 12.28, 13.55], [12.75, 13.43, 1.52], [13.07, 10.05, 0.33], [2.71, 0.08, 10.76], [11.45, 7.77, 7.44]], "Se": [[6.79, 6.77, 7.23], [12.08, 12.68, 3.57], [7.39, 12.9, 13.76], [3.06, 9.18, 1.18], [8.14, 13.24, 3.94], [10.0, 0.39, 10.76], [10.63, 1.62, 5.84], [8.43, 9.57, 2.21], [13.26, 11.61, 10.51], [11.7, 5.05, 0.44], [0.8, 8.22, 9.55], [7.17, 8.11, 12.75], [5.24, 8.4, 4.38], [2.11, 10.43, 4.93], [2.21, 2.1, 1.01], [7.33, 11.87, 10.15], [12.85, 8.82, 6.11], [3.85, 7.75, 10.99], [6.13, 2.14, 1.59], [10.76, 5.85, 4.17], [1.37, 5.8, 2.35], [8.99, 9.35, 5.5], [13.22, 4.46, 6.66], [4.71, 11.22, 12.29], [10.93, 7.73, 11.32], [12.48, 8.56, 1.99], [11.1, 10.99, 13.8], [0.9, 7.03, 12.78], [4.26, 9.54, 7.85], [8.04, 3.55, 4.71], [10.15, 11.38, 7.87], [4.27, 12.45, 8.14], [5.1, 1.04, 5.04], [4.44, 5.45, 0.24], [9.55, 4.84, 8.06], [0.27, 1.94, 9.07], [12.97, 4.98, 10.23], [12.93, 12.91, 6.86], [4.55, 4.78, 3.96], [4.23, 12.75, 2.22], [12.98, 3.03, 3.13], [6.88, 5.25, 10.85], [6.03, 3.71, 7.51], [5.97, 1.54, 10.97], [9.99, 1.6, 1.71], [2.81, 6.23, 6.81], [7.79, 0.63, 7.59], [3.23, 4.19, 10.13], [9.88, 3.6, 11.51], [8.09, 5.85, 1.49], [12.95, 1.18, 12.47]]}}, "density": {"method": "The volume that VASP's r²SCAN+rVV10 gave after the learned potential's quench.", "known_error": "It was about 4% under the measured density in 32 chalcogenide glasses and films.", "g_per_cm3": 4.35}, "thermal_conductivity": {"method": "Calculated by the harmonic theory of Allen and Feldman, in r²SCAN+rVV10 without spin, by our plane-wave PAW DFT code. That relaxed the cell's atoms again at its volume, to 0.003 eV/Å, and found its force constants by perturbation theory, at 300 eV and Γ. They were interpolated to 4×4×4 wavevectors, with the long-ranged forces of the Born charges. A mode's diffusivity sums its couplings to the others by the heat flux, and we gave that sum's delta function a Gaussian's standard deviation of 0.46 meV, which is four spacings of the lower half of the modes. The modes have Bose–Einstein statistics, and the structure is frozen at every temperature. Anharmonicity, the long free paths of sound waves, any electrons' heat and a film's interfaces are left out.", "known_error": "It usually reads low, and it failed its check on changes. For about 35 chalcogenide glasses and films at room temperature, it gave a median of about 0.75 of the measured value, and 0.6 to 1.15 for eight in ten. Most bulk selenides read about 0.7, as did Ge₂Sb₂Te₅, the best-measured film, while one laboratory's films and two Te-rich glasses mostly read high. It followed the changes among bulk Ge–Ga–Se glasses, but among like tellurides it did worse than assuming none. Other temperatures are unchecked, and many such glasses soften or crystallise below 600 K.", "cautions": ["Some of these results are doubtful; see the notes after them."], "at_300_k_w_per_m_k": 0.163, "along_x_y_and_z_at_300_k_w_per_m_k": [0.157, 0.183, 0.149], "by_temperature_w_per_m_k": {"100 K": 0.144, "150 K": 0.155, "200 K": 0.159, "250 K": 0.161, "300 K": 0.163, "400 K": 0.164, "500 K": 0.165, "600 K": 0.165}, "notes_on_the_results": {"cautions": ["In this cell, some interpolated modes away from Γ are imaginary, and are left out."]}}, "dielectric_response": {"method": "Perturbation theory in r²SCAN+rVV10 by our DFT code, on one shifted k-point, with the ions' part from the harmonic modes at Γ. One soft mode can dominate that part in a cell.", "known_error": "These weren't checked against measurements, and defect levels in a quenched cell's gap can inflate them. In 99 chalcogenide cells the electronic constant was a median 6% above that of a method in VASP, and the static one 9%. In this cell, the program warned that the k-points may be too few for this response.", "electronic_dielectric_constant": 9.12, "static_dielectric_constant": 14.5, "mean_born_charges_e": {"Ge": 2.22, "P": 0.1, "Se": -1.54}}, "run_times": ["r²SCAN+rVV10 relaxation, perturbation theory with a field and Allen–Feldman sums in our DFT code (96 atoms): 780 s on 16 vCPUs (AMD EPYC)."]}